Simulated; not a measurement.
{"formula": "CsTl3Se2", "space_group": "C2/m", "property": "spin–orbit splittings at the band edges", "method": {"name": "r²SCAN with spin–orbit coupling", "program": "dft", "known_error": "In our tests on 11 semiconductors with no atom heavier than tellurium, r²SCAN's split-off energies were typically 5% under the measured ones (in Carrier and Wei, arXiv:cond-mat/0403409), while its gaps are usually too narrow, and its spin splittings have had only one test against measurement (Sakano et al., arXiv:1205.3005)."}, "notes": ["The bands, and so the gap, were made self-consistent with spin–orbit coupling, with no atom moved.", "The crystal has an inversion, which with time reversal keeps every level twofold, so no band's spins are split.", "Coordinates of k are in the reciprocal axes of the conventional cell.", "The remaining notes are on the crystal's structure and ground state.", "Without spin–orbit coupling, a narrow gap in r²SCAN+rVV10 of a compound of Sb, Te, Hg or Tl can be too wide as well as too narrow."], "structure": {"cell": {"a": 19.009, "b": 4.328, "c": 10.511, "beta": 105.28}, "sites": [["Cs", "4i", 0.0964, 0, 0.1481], ["Tl", "4i", 0.0607, 0, 0.658], ["Tl", "4i", 0.2863, 0, 0.1165], ["Tl", "4i", 0.3409, 0, 0.5024], ["Se", "4i", 0.2368, 0, 0.6826], ["Se", "4i", 0.4391, 0, 0.1483]], "relaxed_in": "r²SCAN+rVV10", "starting_structure": "a calculated one from the Alexandria database"}, "values": {"r²SCAN_gap_without_the_coupling_eV": 0.9, "r²SCAN_gap_with_the_coupling_eV": 0.84, "valence_top_at": "near k = (0.17, 0, 0.33)", "conduction_bottom_at": "zone-boundary point k = (0.5, 0.5, 0)", "valence_spin_splitting_meV": 0, "valence_spin_splitting_coefficient_α_eV_Å": 0, "conduction_spin_splitting_meV": 0, "conduction_spin_splitting_coefficient_α_eV_Å": 0}, "ground_state": {"method": "r²SCAN+rVV10", "program": "dft", "energy_above_hull_meV_per_atom": 13, "magnetic_order": "none"}, "notes_on_the_results": {"notes": ["Without the coupling, neither edge is a threefold level that lies clear of the other bands, so no split-off energy is given."]}, "run_times": {"this_property": ["r²SCAN single point, 2 runs (12 atoms): 11 s (24 k-points) and 33 s (108 k-points) on 4 vCPUs (Intel Xeon).", "r²SCAN single point with band energies, 3 runs (12 atoms, 60 k-points): from 12 s (bands at 37 k-points) to 19 s (bands at 139 k-points) on 16 vCPUs (Intel Xeon), summing to 47 s.", "r²SCAN+SOC single point with band energies (12 atoms, 60 k-points, with a search for the band edges over many further k-points): 35 s on 16 vCPUs (Intel Xeon).", "Together these used 25 vCPU-minutes."]}}